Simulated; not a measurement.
{"formula": "Rb5Fe3O6", "space_group": "I-42d", "property": "band gap and magnetic moments under pressure", "method": {"name": "r²SCAN+U (U = 2.5 eV on Fe), from cells of slightly less and more volume with the shape and atoms relaxed, at 0 K", "program": "dft", "known_error": "In our tests of r²SCAN on nine mostly stiff crystals without moments, the gap's dE/d ln V was on average 1.0 eV from the measured one and its dE/dP 7 meV per GPa, though a soft crystal's error per GPa can be many times that, and those tests say nothing of a magnet's slopes."}, "notes": ["The remaining notes are on the crystal's structure and ground state.", "In our tests on oxides, the gap in r²SCAN with a U missed measured ones by 0.5 eV on average, and was about as often too wide as too narrow.", "r²SCAN+U can choose the wrong magnetic order, or give one to a crystal that really has none."], "caution": "The crystal's structure or ground state is in some doubt; see the notes after the results.", "values": {"gap_slope_with_pressure_meV_per_GPa": 90.4, "gap_slope_with_log_volume_eV": -3.76, "least_direct_gap_slope_with_log_volume_eV": -3.53, "log_moment_slope_with_log_volume": 0.07, "hydrostatic_bulk_modulus_GPa": 41.6}, "structure": {"cell": {"a": 8.668, "c": 14.775}, "sites": [["Rb", "4a", 0, 0, 0], ["Rb", "8c", 0, 0, 0.2446], ["Rb", "8d", 0.2856, 0.25, 0.125], ["Fe", "4b", 0, 0, 0.5], ["Fe", "8d", 0.7591, 0.25, 0.125], ["O", "8d", 0.971, 0.25, 0.125], ["O", "16e", 0.0777, 0.1581, 0.4253]], "relaxed_in": "r²SCAN+U (U = 2.5 eV on Fe)", "starting_structure": "a calculated one from the Materials Project"}, "ground_state": {"method": "r²SCAN+U", "program": "dft", "energy_above_hull_meV_per_atom": 3, "band_gap_eV": 2.51, "magnetic_order": "ferrimagnetic"}, "notes_on_the_results": {"notes": ["With 2% less and more volume (steps of 0.02 in ln V), and the shape and atoms relaxed, in the same magnetic order, the pressure changes by +0.87 and −0.79 GPa, which is a bulk modulus of 41.6 GPa. Each 1% of volume changes a by 0.21% and c by 0.58%.", "The r²SCAN+U gap changes by +76 meV when squeezed and by −75 meV when stretched, so dE/d ln V is −3.76 eV and dE/dP is 90.4 meV per GPa.", "The least direct gap changes by +71 meV when squeezed and by −70 meV when stretched, so its dE/d ln V is −3.53 eV and its dE/dP is 84.8 meV per GPa.", "The integral of the spin density's size, which is 0.88 μB per atom, changes by −0.14% when squeezed and by +0.14% when stretched, so d ln m/d ln V is 0.07. The net moment doesn't change.", "The remaining notes are on the crystal's structure and ground state.", "The lowest calculated mixture of competing phases rests on the fitted energy of Fe, with which that metal's compounds are usually off by 0.1 eV for each of its atoms, and seldom by over 0.3. Alloys and other metal-rich compounds of Fe are left out in r²SCAN+U, and one of them might lower the mixture."]}, "run_times": {"this_property": ["r²SCAN+U relaxation in a fixed cell, 7 runs (28 atoms, 75 k-points, spin-polarised): from 36 s (1 step) to 94 s (5 steps) on 16 vCPUs (AMD EPYC), summing to 7.0 min.", "r²SCAN+U single point with band energies, 3 runs (28 atoms, 75 k-points, bands at 15 k-points, spin-polarised): 30 to 42 s each on 16 vCPUs (AMD EPYC), summing to 1.8 min.", "Together these used 2.3 vCPU-hours."]}}